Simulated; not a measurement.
{"formula": "HfZrO4", "space_group": "P2_1", "property": "point defect", "of": {"defect": "Ga on Zr's site"}, "method": {"name": "r²SCAN supercell at one k-point, searched from several starting structures in PBEsol, corrected for its size, and set against HSE06's band edges, with the energies of the states that are stable or nearly so from a larger supercell of 192 atoms", "program": "VASP 6.6.1, with our DFT code for the band edges and the permittivity, and pydefect 0.10.1 for the correction", "known_error": "Twenty-four acceptors' levels were 0.26 eV from measured ones on average, and mostly too deep; formation energies were 0.5 eV off for Schottky and Frenkel pairs, nearly all in halides, and a like calculation of neutral oxygen vacancies was 0.8 eV off; those tests had no larger supercell, with which 21 acceptors' error fell from 0.22 to 0.16 eV."}, "notes": ["Charges from +1 to −1 were calculated, in a supercell of 96 atoms whose images lie 10.5 Å apart. There, at one mean-value k-point, away from Γ, VASP relaxed 26 defect structures with PBEsol, and then, with r²SCAN, the best at each charge that the defect held. A relaxation stops, often at its first step in the second functional, once it is predicted to gain under 4 meV more in the first or 8 meV in the second, and that gain is counted. One that runs out of steps may have up to 50 meV left. The size correction (after Kumagai and Oba) uses a static permittivity of 20 to 26 by axis.", "The remaining notes are on the crystal's structure and ground state.", "The gap in r²SCAN is typically 20 to 30% too narrow, by our tests."], "structure": {"cell": {"a": 5.051, "b": 5.078, "c": 5.267, "beta": 90.03}, "sites": [["Hf", "2a", 0.2324, 0, 0.032], ["Zr", "2a", 0.2341, 0.5011, 0.4687], ["O", "2a", 0.0367, 0.2498, 0.7327], ["O", "2a", 0.0386, 0.7501, 0.7709], ["O", "2a", 0.428, 0.1387, 0.3662], ["O", "2a", 0.4338, 0.6433, 0.133]], "relaxed_in": "r²SCAN", "starting_structure": "an ordered model of a disordered alloy, made by putting other elements into a structure from the Materials Project or the Crystallography Open Database and relaxing it with the learned potential PET-OMat"}, "values": {"host_band_gap_eV": 5.71, "stable_charges": [1, -1], "further_charges_may_be_stable": true, "transition_levels": [{"charges": "+1/-1", "above_valence_band_eV": 1.04, "below_conduction_band_eV": 4.66}], "formation_energy_with_fermi_level_at_valence_band_top_eV": {"+1": 1.39, "0": 2.56, "-1": 3.48}, "formation_energy_with_fermi_level_in_mid_gap_eV": 0.63, "growth_for_these_energies": {"favours_the_defect": "most", "chemical_potentials_from_elements_at_0_K_eV": {"Ga": -3.57, "Zr": -9.03}, "in_equilibrium_with": ["the phases into which the crystal would decompose, in its place", "O₂ gas at 1000 K and 1 bar", "solid ZrO₂ from the Materials Project", "solid Ga₂O₃ from the Materials Project"]}}, "ground_state": {"method": "r²SCAN", "program": "our DFT code", "energy_above_hull_meV_per_atom": 19, "magnetic_order": "none"}, "notes_on_the_results": {"notes": ["Aligned by the mean electrostatic potential, HSE06's valence-band top lies 0.72 eV below r²SCAN's, and its conduction-band bottom 0.42 eV above r²SCAN's, whose gap is 4.57 eV with the supercell's settings. These values leave out spin–orbit coupling, which narrows the ground state's gap by 0.03 eV. Unless it is said below, a deep level stays put while those edges move, so its depth changes by that edge's shift.", "With r²SCAN, VASP also relaxed the states that are stable or nearly so in a larger supercell, of 192 atoms whose images lie 14.3 Å apart, and corrected them likewise. That changed their energies by −0.01 eV at +1, +0.02 eV at 0 and +0.02 eV at −1. The results include those changes, while the structures, the relaxation that follows a capture and any other state's energy are the first cell's. Counting from the valence-band top, the first cell alone gave (+1/−1) at 1.02 eV.", "The level (+1/−1) takes more than one electron at once (negative U), and there the charge 0 lies 0.12 eV higher.", "At a charge of −1, it has 6 O at 1.96 to 2.23 Å, where Zr had 7 O at 2.04 to 2.26 Å (of which 1 O is now 2.73 Å away). At a charge of +1, it has 6 O at 1.88 to 2.45 Å, where Zr had 7 O at 2.04 to 2.26 Å (of which 1 O is now 2.44 Å away), and lies 0.4 Å off the site, and one O atom has moved 1.1 Å off its site, and two O have formed a bond of 1.52 Å.", "These energies put the crystal 19 meV per atom above its competing phases of other formulas, which is within the functional's error, so it is taken as level with them, which narrows the chemical potentials' range or fixes them.", "The following capture's numbers are only for information, and aren't settled, since its level may in truth be shallow. At a charge of 0 the defect can capture an electron from the conduction-band bottom, which frees 4.78 eV. The atoms then move, by 2.3 amu^½ Å in mass-weighted distance, and give 1.04 eV to phonons, so the emission peaks at 3.74 eV. Of that relaxation, 0.32 eV is the correction for the cell's size, mostly for the ions' polarisation beyond it. The motion and its forces are only those within the cell. By the forces that set off that motion, the phonons' mean energy is 52 meV, and so the Huang–Rhys factor is 20. That makes the band 0.55 eV wide at half its height in the cold, and 0.63 eV at 300 K. The two states' parabolas cross 3.3 eV up, which is the classical barrier to capture without light. Any error in HSE06's gap passes into these energies. This capture is at the level (0/−1), 0.92 eV above the valence-band top and 4.78 eV below the conduction-band bottom. That isn't among the levels above, since the state at a charge of 0 misses being stable by 0.12 eV where it comes nearest. In that state, with one unpaired electron and 71% of the atoms' spin on two O, it has 6 O at 1.97 to 2.12 Å, where Zr had 7 O at 2.04 to 2.26 Å (of which 1 O is now 2.72 Å away).", "O₂ is taken as no richer than at 1000 K and 1 bar, and all else is at 0 K. With the Fermi level less than 2.23 eV below the conduction-band bottom its energy is below zero, so it would form until it had pushed the Fermi level back.", "No charge more negative than −1 was calculated, so any level at which this Ga takes electrons into its own s shell is missing. This Ga has no valence electron left to give once the defect's charge is −1, so at +1 the further holes are on the host's atoms. Only the nearest neighbours are listed, so longer bonds may be left out. HSE06 often makes so wide a gap too narrow, by a few tenths of an eV or, in the widest, by over 2 eV, so levels may lie further from one edge or both than is given, and one just inside the true gap may be missed. The edges' error also passes into the formation energies of charged states, and of those with a shallow or localised carrier.", "The functionals r²SCAN, HSE06 and DD-RSH-CAM agree that this defect can turn positive (a donor level) or negative (an acceptor level), and that it is stable at a charge of +1 and −1. A level counts here however deep it is, and needn't dope the crystal. Further charges may be stable in each. The one level that can be compared is (+1/−1): r²SCAN, HSE06 and DD-RSH-CAM put it 18%, 21% and 28% of the way up their gaps, and differ by 10% of the gap. These results aren't independent: each hybrid starts from r²SCAN's structures and spins and tries no other charge, and r²SCAN takes HSE06's band edges."]}, "run_times": {"this_property": ["Our DFT code, r²SCAN single point (12 atoms, 90 k-points): 17 s on 4 vCPUs (Intel Xeon Platinum 8488C).", "Our DFT code, HSE06 single point with band energies (12 atoms, 36 k-points, bands at 9 k-points): 2.0 min on 16 vCPUs (AMD EPYC).", "Our DFT code, r²SCAN single point with band energies (12 atoms, 128 k-points, bands at 4 k-points): 21 s on 4 vCPUs (Intel Xeon).", "Our DFT code, r²SCAN DFPT Γ-point phonons, permittivity and Born charges with their ground state (12 atoms, 90 k-points, further k-points of its own for the field's response): 1.8 min on 4 vCPUs (Intel Xeon 6975P-C).", "pydefect, finite-size charge corrections, 29 runs: 2 to 3 s each on 4 vCPUs, summing to 59 s.", "Its runs, timed or not, include those on the perfect crystal, and any on an element, but not those behind its hull of competing phases."]}}